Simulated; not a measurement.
{"formula": "TaRh2Ir8", "space_group": "C2/m", "property": "electric field gradients and quadrupole couplings", "method": {"name": "r²SCAN", "program": "dft", "known_error": "These runs use's own PAW data, which differ from the ground state's."}, "notes": ["The gradients are for atoms at rest. Vzz is the tensor's principal value of largest size. A coupling is the size of eQVzz/h, for the isotope's tabulated quadrupole moment Q (Stone, IAEA, INDC(NDS)-0833, 2021). A site's number counts its element's sites in the structure's order.", "Spin–orbit coupling is left out, which can move the gradients at and beside Ta and Ir. In our tests it moved some heavy elements' by next to nothing, and Bi's in Bi₂Se₃ by over half."], "caution": "Some of these results are doubtful; see the notes after them.", "structure": {"cell": {"a": 13.91, "b": 3.861, "c": 6.108, "beta": 105.31}, "sites": [["Ta", "2a", 0, 0, 0], ["Rh", "4i", 0.2755, 0, 0.3647], ["Ir", "4i", 0.092, 0, 0.4509], ["Ir", "4i", 0.183, 0, 0.9129], ["Ir", "4i", 0.3645, 0, 0.8178], ["Ir", "4i", 0.4555, 0, 0.274]], "relaxed_in": "r²SCAN", "starting_structure": "a calculated one from the Alexandria database"}, "values": {"sites": {"Ta": {"Vzz_1e21_V_per_m2": -2.96, "asymmetry": 0.05, "isotope": "181Ta", "quadrupole_coupling_size_MHz": 227, "highest_NQR_line_MHz": 48.6}, "Rh": {"Vzz_1e21_V_per_m2": -0.83, "asymmetry": 0.46}, "Ir1": {"Vzz_1e21_V_per_m2": 3.7, "asymmetry": 1.0, "isotope": "191Ir", "quadrupole_coupling_size_MHz": 73.1, "highest_NQR_line_MHz": 42.1}, "Ir2": {"Vzz_1e21_V_per_m2": 4.16, "asymmetry": 0.08, "Vzz_axis": "along its bonds to Ir and Rh", "isotope": "191Ir", "quadrupole_coupling_size_MHz": 82.1, "highest_NQR_line_MHz": 41.1}, "Ir3": {"Vzz_1e21_V_per_m2": 4.25, "asymmetry": 0.36, "Vzz_axis": "at 22° to its shortest bond (to Ir)", "isotope": "191Ir", "quadrupole_coupling_size_MHz": 83.9, "highest_NQR_line_MHz": 42.9}, "Ir4": {"Vzz_1e21_V_per_m2": 1.94, "asymmetry": 0.17, "Vzz_axis": "at 37° to its shortest bond (to Ir)", "isotope": "191Ir", "quadrupole_coupling_size_MHz": 38.3, "highest_NQR_line_MHz": 19.3}}}, "ground_state": {"method": "r²SCAN", "program": "dft", "energy_above_hull_meV_per_atom": 58, "magnetic_order": "none"}, "notes_on_the_results": {"notes": ["At Ir4, a coarser mesh of k-points changes the gradient by 8%.", "By Löwdin's projections in the DFT code, Ir1's d orbitals hold 7.86 electrons, and dxy + dx²−y² − (dxz + dyz)/2 − dz² is +0.01, with z along the axis of Vzz; Ir2's d orbitals hold 7.87 electrons, and dxy + dx²−y² − (dxz + dyz)/2 − dz² is 0.00, with z along the axis of Vzz; Ir3's d orbitals hold 7.86 electrons, and dxy + dx²−y² − (dxz + dyz)/2 − dz² is −0.01, with z along the axis of Vzz. These counts move charge from anions to cations, so they compare only between sites with like neighbours, and to about 0.03 electron. A positive imbalance makes Vzz more positive, but uneven p orbitals, which aren't counted, often outweigh it.", "The gradient at Ir1, Ir2, Ir3 and Ir4 is less sure than the known error says.", "At Ta and Rh, a coarser mesh of k-points may change the gradient by up to a quarter, or by 0.04 × 10²¹ V/m² where it is small.", "Where the asymmetry is near 1, Vzz's sign and axis say little."]}, "run_times": {"this_property": ["r²SCAN single point with electric field gradients (11 atoms, 1,280 k-points): 69 s on 16 vCPUs (Intel Xeon).", "r²SCAN single point with electric field gradients on a coarser k-mesh as a check (11 atoms, 600 k-points): 43 s on 4 vCPUs (Intel Xeon).", "r²SCAN single point (11 atoms, 600 k-points): 20 s on 16 vCPUs (AMD EPYC).", "Together these used 27 vCPU-minutes."]}}